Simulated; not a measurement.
{"formula": "Mg3GeN", "space_group": "Pm-3m", "property": "surface energy and work function", "of": {"face": "(1 0 0)", "terminations": ["MgGe, with Mg2N at 2.12 Å beneath it as cut", "Mg2N, with MgGe at 2.12 Å beneath it as cut"]}, "method": {"name": "r²SCAN on a slab", "program": "dft", "known_error": "In our r²SCAN tests on four faces of Fe and Ni, work functions were 0.25 to 1.0 eV too low, and Fe's mean surface energy matched measurement; other magnets' are untested."}, "notes": ["The slab was started in the crystal's magnetic order, and no other was tried at the face.", "The surface stress is rough: in our test on one face of a metal, it went from 0.8 to 1.9 N/m with the mesh and the thickness.", "The cut breaks 22.3 Mg–Ge (3.00 Å) and 5.6 Mg–N (2.12 Å) bonds per nm², for the two new faces together.", "The slab's two sides differ, so its energy and stress are their means, and any pair of numbers is in the order of the terminations.", "The slab is bare and stoichiometric. A learned potential (PET-OMat) chose its cut and starting positions, from which r²SCAN relaxed it, with its middle held. A reconstruction may have been missed, and no other thickness was tried."], "caution": "The crystal's structure or ground state is in some doubt; see the notes after the results.", "values": {"mean_surface_energy_J_per_m2": 0.92, "work_function_eV": [4.31, 3.43], "mean_tensile_surface_stress_averaged_over_directions_N_per_m": 1.9, "outer_atoms_move_out_from_slab_middle_A": [{"Mg": 0.01, "Ge": 0.07}, {"Mg": -0.1, "N": 0.04}]}, "structure": {"cell": {"a": 4.238}, "sites": [["Mg", "3c", 0, 0.5, 0.5], ["Ge", "1a", 0, 0, 0], ["N", "1b", 0.5, 0.5, 0.5]], "relaxed_in": "r²SCAN", "starting_structure": "a calculated one from the Open Quantum Materials Database", "slab": {"atoms": 15, "thickness_A": 12.7, "surface_cell": {"a": 4.24, "b": 4.24, "gamma": 90.0}}}, "ground_state": {"method": "r²SCAN", "program": "dft", "energy_above_hull_meV_per_atom": 100, "magnetic_order": "ferromagnetic", "kind_of_order_is_decided_in_this_method": false}, "notes_on_the_results": {"notes": ["The remaining notes are on the crystal's structure and ground state.", "The magnetic order is undecided, since the lowest states are too close to rank with confidence. DFT often gives a metal weak moments that the real one lacks, so this one's may not be real."]}, "run_times": {"this_property": ["The learned potential PET-OMat, first guess at the structure, which DFT may not use (5 atoms): 14 s on 4 vCPUs (AMD EPYC).", "The learned potential PET-OMat, screening and relaxations of candidate slabs, 3 runs (at most 96 atoms): from 28 s (1 face) to 2.5 min (7 faces) on 16 vCPUs (AMD EPYC), summing to 3.8 min.", "r²SCAN relaxation in a fixed cell, 4 runs (spin-polarised, cell with vacuum): from 31 s (15 atoms, 81 k-points, 4 steps) to 6.3 min (50 atoms, 28 k-points, 6 steps) on 16 vCPUs (Intel Xeon), summing to 13 min.", "r²SCAN single point, 5 runs: from 38 s (15 atoms, 169 k-points, spin-polarised, cell with vacuum) to 2.9 min (50 atoms, 60 k-points, cell with vacuum) on 16 vCPUs (Intel Xeon), summing to 7.1 min.", "r²SCAN single point, 2 runs (5 atoms, spin-polarised): 44 s (2,704 k-points) and 1.9 min (2,860 k-points) on 4 vCPUs (Intel Xeon).", "Together these used 6.6 vCPU-hours.", "These runs were for 3 cuts of its faces together."]}}